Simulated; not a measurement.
{"formula": "SrHgSiS4", "space_group": "Ama2", "property": "refractive index and optical absorption", "method": {"name": "r²SCAN+rVV10 by independent particles, moved to HSE06's gap, without excitons, local fields, phonons or spin–orbit coupling", "program": "dft", "known_error": "In our tests on 54 crystals with direct gaps over 1.2 eV, it missed the refractive index measured below the gap by 3% on average, while Abbe numbers were about a quarter too high, and absorption near the edge was often only half the measured."}, "notes": ["If p, d or f levels of Hg form a band edge, spin–orbit coupling mixes them, which can brighten a weak or forbidden transition, though not one that parity forbids.", "The onsets share the error of HSE06's gap. In our tests on 150 semiconductors to which it gave 1 to 4 eV, HSE06 missed the measured gap by 0.3 eV on average, and was up to about 1 eV too narrow in ionic ones.", "Coordinates of k are in the reciprocal axes of the conventional cell.", "The remaining notes are on the crystal's structure and ground state.", "The gap in r²SCAN+rVV10 is typically 20 to 30% too narrow, by our tests."], "structure": {"cell": {"a": 10.273, "b": 10.185, "c": 6.376}, "sites": [["Sr", "4a", 0, 0, 0], ["Hg", "4b", 0.25, 0.1717, 0.4449], ["Si", "4b", 0.25, 0.2846, 0.9836], ["S", "4b", 0.25, 0.1023, 0.8097], ["S", "4b", 0.25, 0.4338, 0.7549], ["S", "8c", 0.0828, 0.2776, 0.1825]], "relaxed_in": "r²SCAN+rVV10", "starting_structure": "a calculated one, made by putting other elements into a structure from the Materials Project or the Crystallography Open Database and relaxing it with the learned potential PET-OMat"}, "values": {"refractive_index_at_long_wavelengths": 2.31, "electronic_permittivity": 5.35, "refractive_index_at_589_nm": 2.43, "refractive_index_at_589_nm_by_polarisation": {"along a": 2.32, "along b": 2.4, "along c": 2.55}, "birefringence_at_long_wavelengths": 0.207, "birefringence_at_589_nm": 0.239, "abbe_number": 15, "onset_of_direct_absorption_at_1_per_μm_eV": 3.47, "onset_above_band_gap_eV": 0.53, "onset_of_direct_absorption_at_10_per_μm_eV": 3.67, "direct_absorption_at_589_nm_per_μm": 0, "efficiency_of_an_ideal_solar_cell_0.5_μm_thick_by_direct_absorption_percent": 1.2}, "ground_state": {"method": "r²SCAN+rVV10", "program": "dft", "energy_above_hull_meV_per_atom": 0, "magnetic_order": "none"}, "notes_on_the_results": {"notes": ["Every transition is moved up by 0.68 eV, which makes the least direct gap 3.33 eV, as in HSE06. The band gap in HSE06 is 2.94 eV, and without phonons nothing is absorbed between the two.", "The transition across r²SCAN+rVV10's least direct gap, at the zone-boundary point k = (0, 1, 0), is weak: its Kane energy 2|p|²/m is 0.06 eV, as a mean over polarisations (0.00 along a, 0.17 along b and 0.00 along c). The first transition at that point whose mean Kane energy is 1 eV or more lies 1.56 eV higher.", "The polarisations' onsets lie close together: their spread, from where one reaches 1 per μm to where all do, is 0.08 eV.", "Up to 10 eV, the mean ε₂, smoothed by 0.1 eV, has peaks of 4.1 at 4.1 eV, 6.3 at 5.5 eV and 8.8 at 6.8 eV.", "Sunlight (AM1.5G) offers 2.2 mA/cm² above the band gap of 2.94 eV, of which a film 500 nm thick on a mirror, with no reflection at its front, absorbs 0.5 by direct transitions. With only the radiative loss of a perfect absorber with that gap, a film's efficiency would be 1.2%. With so indirect a gap a real film also absorbs with a phonon's help, as silicon does, and could be far more efficient."]}, "run_times": {"this_property": ["HSE06 single point with band energies (14 atoms, 32 k-points, bands at 1 k-point): 38 s on 16 vCPUs (Intel Xeon).", "r²SCAN+rVV10 single point with independent-particle optics (14 atoms, 48 k-points, 24-point k-mesh for the optics, 130 bands, k·p interpolation between the k-points): 83 s on 4 vCPUs (Intel Xeon).", "r²SCAN+rVV10 single point with independent-particle optics (14 atoms, 48 k-points, 1 k-point for the optics, 38 empty bands): 34 s on 4 vCPUs (Intel Xeon).", "Together these used 18 vCPU-minutes."]}}